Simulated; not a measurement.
{"formula": "Cs3CaGe2Br9", "space_group": "P-3m1", "property": "Bader charges", "method": {"name": "r²SCAN+rVV10, with Bader's analysis of the density", "program": "our DFT code", "known_error": "In our tests on over 100 crystals, our DFT code's and VASP's mean charges of an element differed by 0.01 e in the median, and by about 0.3 e at most, in perchlorates, where our DFT code's match a calculation with all the electrons."}, "notes": ["Sites are numbered by element in the order of the structure's list, and are given only where an element's atoms differ by 0.05 e or more.", "A Bader charge is not an oxidation state: in a salt it's usually smaller, and in an alloy it also counts how the atoms share the space.", "Our own script averages the atoms' charges, and gives any maximum of the density on a bond between two like atoms of a non-metal or metalloid to those atoms.", "The remaining notes are on the crystal's structure and ground state.", "The gap of a halide in r²SCAN+rVV10 is typically 25 to 35% too narrow, by our tests."], "values": {"mean_charges_e": {"Cs": 0.87, "Ca": 1.53, "Ge": 1.03, "Br": -0.69}, "charges_of_unlike_sites_e": {"Br1": -0.63, "Br2": -0.72}, "mean_basin_volumes_Å3": {"Cs": 40.1, "Ca": 13.2, "Ge": 16.8, "Br": 38.8}}, "structure": {"cell": {"a": 7.865, "c": 9.633}, "sites": [["Cs", "1a", 0, 0, 0], ["Cs", "2d", "1/3", "2/3", 0.3324], ["Ca", "1b", 0, 0, 0.5], ["Ge", "2d", "1/3", "2/3", 0.8392], ["Br", "3e", 0.5, 0, 0], ["Br", "6i", 0.1694, 0.8306, 0.6703]], "relaxed_in": "r²SCAN+rVV10", "starting_structure": "a calculated one from the Alexandria database"}, "ground_state": {"method": "r²SCAN+rVV10", "program": "our DFT code", "energy_above_hull_meV_per_atom": 23, "magnetic_order": "none"}, "run_times": {"this_property": ["Our DFT code, r²SCAN+rVV10 single point with Bader charges (15 atoms, 100 k-points): 62 s on 4 vCPUs (Intel Xeon)."]}}